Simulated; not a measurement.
{"formula": "MgIn2O4", "space_group": "P4_122", "property": "large polarons", "method": {"name": "r²SCAN, by Fröhlich's model and Feynman's solution of it, from the band masses, the Born charges and the vibrations at Γ", "program": "dft", "known_error": "In our tests on six simple semiconductors and halides, the electrons' coupling lay within 20% of the value that follows from measurements in five (listed by Devreese, arXiv:cond-mat/0004497) and was half of it in CuCl (whose measured phonon we took from memory), and holes, edges of d or f bands and compounds of Pb, Bi or Po weren't tested."}, "notes": ["Spin–orbit coupling is left out. Where an edge is made of the levels of In, other than s levels, it can change that carrier's mass severalfold, and the other values change with the mass.", "Masses are in electron masses, at the polar phonons' energy from each band edge, and α is the Fröhlich coupling. The model leaves out short-range forces, which can trap a carrier whatever its α.", "Here k is in the reciprocal vectors of the cell that is given.", "The remaining notes are on the crystal's structure and ground state.", "The gap of an oxide of Zn, Cd, In or tetravalent Sn in r²SCAN is often half the real one."], "values": {"electron_frohlich_coupling": 1.09, "electron_polaron_binding_meV": 75, "electron_polaron_mass_m_e": 0.31, "hole_frohlich_coupling": null, "hole_polaron_binding_meV": null, "hole_polaron_mass_m_e": null, "mean_longitudinal_polar_phonon_meV": 68}, "structure": {"cell": {"a": 6.278, "c": 8.883}, "sites": [["Mg", "4a", 0, 0.2371, 0], ["In", "4b", 0.5, 0.2374, 0], ["In", "4c", 0.2485, 0.2485, 0.375], ["O", "8d", 0.0137, 0.2434, 0.7644], ["O", "8d", 0.2447, 0.4752, 0.9946]], "relaxed_in": "r²SCAN", "starting_structure": "a calculated one from the Open Quantum Materials Database"}, "ground_state": {"method": "r²SCAN", "program": "dft", "energy_above_hull_meV_per_atom": 27, "magnetic_order": "none"}, "notes_on_the_results": {"notes": ["ε∞ is 4.01 and ε₀ is 10.2, and 1/ε∞ − 1/ε₀, as a mean over directions, is 0.151. The longitudinal polar modes that screen most lie between 51 and 83 meV.", "Electrons, at Γ: the conductivity mass is 0.26, and α uses ⟨√m⟩² = 0.25. Summed over the polar modes, α is 1.09, and with a mean phonon of 68 meV the length √(ħ/2mω) is 15.0 Å. The polaron is bound by 74.7 meV, and its mass is 0.31.", "Holes, at X: the conductivity mass is 3.0, and α uses ⟨√m⟩² = 3.4. Summed over the polar modes, α is 4.03, and with a mean phonon of 68 meV the length √(ħ/2mω) is 4.0 Å. The polaron is bound by 289 meV, and its mass is 16. With the band's anisotropy, the coupling adds to the polaron's mass, to first order, as α = 6.71 would in a round band. By direction and band, the masses run from about 0.72 to 22 or more, so one mass stands for them only roughly. The polaron's mass is unsure, since at so strong a coupling it rises steeply with any error in α, and the carrier may trap itself. Many carriers would lie further from the edge than the band was followed, so the conductivity mass and the polaron's mass are rough. None of these numbers for the holes counts as a value, since in r²SCAN another valley at a point near k = (0, 0, 0.11), or a flat stretch of the band, lies within 0.05 eV of their edge, and the model leaves that out.", "Each band within 0.12 eV of an edge is calculated out to 0.4 Å⁻¹ from it, and interpolated smoothly between the calculated directions. The conductivity mass is from the carriers' mean squared speed in those bands, by Boltzmann's weights. Their kT is set to two fifths of the phonons' energy, so that a parabolic band's current would be carried at that energy.", "For the coupling and the range of masses, a band is taken as a parabola in each direction, which understates α and the polaron's mass where it flattens further out. Where it doesn't reach the phonons' energy, the parabola is fitted where it comes nearest to that, and is rough. In the coupling, a split-off band counts by its Boltzmann factor at 300 K, or is left out if it's over 0.04 eV away and flat in some direction. A polaron's mass is the conductivity mass times the factor that Feynman's whole solution gives for the ellipsoid that best fits its band."]}, "run_times": {"this_property": ["r²SCAN DFPT Γ-point phonons, permittivity and Born charges with their ground state (28 atoms, 75 k-points, further k-points of its own for the field's response): 3.3 min on 16 vCPUs (AMD EPYC).", "r²SCAN single point with band energies, 2 runs (28 atoms, 36 k-points): 18 s (bands at 49 k-points) and 21 s (bands at 56 k-points) on 16 vCPUs (AMD EPYC).", "r²SCAN single point with band energies, 2 runs (28 atoms, 36 k-points, bands at 6 k-points): 21 to 22 s each on 4 vCPUs (AMD EPYC).", "Together these used 66 vCPU-minutes."]}}